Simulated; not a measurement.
{"formula": "Ca2MnNi3Ge4", "space_group": "P-4m2", "property": "electric field gradients and quadrupole couplings", "method": {"name": "r²SCAN", "program": "our DFT code", "known_error": "In our tests on 74 crystals, none a known magnet or with a U, 83 quadrupole couplings lay typically 10% from the measured ones, but small ones can be far off, and in four salts with nearly degenerate d orbitals Fe's Mössbauer splittings were mostly 1.6 to 3 times too large."}, "notes": ["The gradients are for atoms at rest. Vzz is the tensor's principal value of largest size. A coupling is the size of eQVzz/h, for the isotope's tabulated quadrupole moment Q (Stone, IAEA, INDC(NDS)-0833, 2021). A site's number counts its element's sites in the structure's order.", "The remaining notes are on the crystal's structure and ground state.", "A non-collinear magnetic order, of which none was calculated, may be lower.", "r²SCAN can give a metal moments that are too large, or that the real one lacks, and can choose the wrong order."], "caution": "Some of these results are doubtful; see the notes after them.", "structure": {"cell": {"a": 4.062, "c": 10.094}, "sites": [["Ca", "2g", 0, 0.5, 0.2562], ["Mn", "1a", 0, 0, 0], ["Ni", "1b", 0.5, 0.5, 0], ["Ni", "2g", 0, 0.5, 0.6222], ["Ge", "1c", 0.5, 0.5, 0.5], ["Ge", "1d", 0, 0, 0.5], ["Ge", "2g", 0, 0.5, 0.8585]], "relaxed_in": "r²SCAN", "starting_structure": "a calculated one from the Alexandria database"}, "values": {"sites": {"Ca": {"Vzz_1e21_V_per_m2": 1.05, "asymmetry": 0.36, "isotope": "43Ca", "quadrupole_coupling_size_MHz": 1.03, "highest_NQR_line_MHz": 0.218}, "Mn": {"Vzz_1e21_V_per_m2": -0.8, "asymmetry": 0.85, "Vzz_axis": "at right angles to c", "isotope": "55Mn", "quadrupole_coupling_size_MHz": 6.39, "highest_NQR_line_MHz": 1.73}, "Ni1": {"Vzz_1e21_V_per_m2": -0.36, "asymmetry": 0.67, "isotope": "61Ni", "quadrupole_coupling_size_MHz": 1.43, "highest_NQR_line_MHz": 0.764}, "Ni2": {"Vzz_1e21_V_per_m2": -2.46, "asymmetry": 0.14, "isotope": "61Ni", "quadrupole_coupling_size_MHz": 9.62, "highest_NQR_line_MHz": 4.83}, "Ge1": {"Vzz_1e21_V_per_m2": -8.0, "asymmetry": 0.02, "isotope": "73Ge", "quadrupole_coupling_size_MHz": 37.9, "highest_NQR_line_MHz": 6.32}, "Ge2": {"Vzz_1e21_V_per_m2": -8.88, "asymmetry": 0.13, "isotope": "73Ge", "quadrupole_coupling_size_MHz": 42.1, "highest_NQR_line_MHz": 7.0}, "Ge3": {"Vzz_1e21_V_per_m2": 4.99, "asymmetry": 0.84, "isotope": "73Ge", "quadrupole_coupling_size_MHz": 23.6, "highest_NQR_line_MHz": 3.71}}}, "ground_state": {"method": "r²SCAN", "program": "our DFT code", "energy_above_hull_meV_per_atom": 42, "magnetic_order": "antiferromagnetic"}, "notes_on_the_results": {"notes": ["By Löwdin's projections, Mn's d orbitals hold 5.59 electrons, and dxy + dx²−y² − (dxz + dyz)/2 − dz² is −0.02, with z along the axis of Vzz. These counts move charge from anions to cations, so they compare only between sites with like neighbours, and to about 0.03 electron. A positive imbalance makes Vzz more positive, but uneven p orbitals, which aren't counted, often outweigh it.", "The gradient at Ni1 and Ni2 is less sure than the known error says. In our repeats of gradients over 0.3 × 10²¹ V/m² that passed our other checks, our DFT code's and VASP's sizes differed by over a quarter at 17 of 48 sites of Ni and 12 of 44 of Ir, against 4% of all others.", "At Ca, Ni1, Ni2, Ge1, Ge2 and Ge3, a coarser mesh of k-points may change the gradient by up to a quarter, or by 0.04 × 10²¹ V/m² where it is small.", "The gradients are those of the magnetic state, whose order, uneven filling of the orbitals or slight distortion can give a site a gradient or an asymmetry that the structure's symmetry forbids. Where it makes a site's atoms differ, the largest is given. Vzz runs from +0.91 to +1.05 at Ca, from −2.46 to −2.36 at Ni2 and from +4.62 to +4.99 at Ge3. An NQR line leaves out the hyperfine field of that order, which would split it.", "Where the asymmetry is near 1, Vzz's sign and axis say little."]}, "run_times": {"this_property": ["Our DFT code, r²SCAN single point with electric field gradients, 2 runs (20 atoms, spin-polarised): 68 s (280 k-points) and 1.9 min (576 k-points) on 16 vCPUs (AMD EPYC).", "Our DFT code, r²SCAN single point (20 atoms, 288 k-points, spin-polarised): 88 s on 16 vCPUs (AMD EPYC).", "Together these used 72 vCPU-minutes."]}}